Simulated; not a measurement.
{"formula": "CaCuGe", "space_group": "Pnma", "property": "Bader charges", "method": {"name": "r²SCAN, with Bader's analysis of the density", "program": "our DFT code", "known_error": "In our tests on over 100 crystals, our DFT code's and VASP's mean charges of an element differed by 0.01 e in the median, and by about 0.3 e at most, in perchlorates, where our DFT code's match a calculation with all the electrons."}, "notes": ["Sites are numbered by element in the order of the structure's list, and are given only where an element's atoms differ by 0.05 e or more.", "A Bader charge is not an oxidation state: in a salt it's usually smaller, and in an alloy it also counts how the atoms share the space.", "Our own script averages the atoms' charges, and gives any maximum of the density on a bond between two like atoms of a non-metal or metalloid to those atoms.", "Electrons between the atoms, as in an electride, count as an atom's unless the density has a maximum there."], "values": {"mean_charges_e": {"Ca": 1.36, "Cu": -0.42, "Ge": -0.94}, "charges_of_unlike_sites_e": {"Ge1": -1.05, "Ge2": -0.88, "Ge3": -0.88}, "mean_basin_volumes_Å3": {"Ca": 13.4, "Cu": 18.6, "Ge": 25.0}}, "structure": {"cell": {"a": 21.262, "b": 4.333, "c": 7.425}, "sites": [["Ca", "4c", 0.0017, 0.25, 0.2146], ["Ca", "4c", 0.1662, 0.25, 0.2933], ["Ca", "4c", 0.3331, 0.25, 0.2065], ["Cu", "4c", 0.0973, 0.25, 0.9153], ["Cu", "4c", 0.2354, 0.25, 0.9135], ["Cu", "4c", 0.4368, 0.25, 0.9199], ["Ge", "4c", 0.0689, 0.25, 0.5919], ["Ge", "4c", 0.2698, 0.25, 0.5825], ["Ge", "4c", 0.3981, 0.25, 0.5852]], "relaxed_in": "r²SCAN", "starting_structure": "a calculated one from the Materials Project"}, "ground_state": {"method": "r²SCAN", "program": "our DFT code", "energy_above_hull_meV_per_atom": 0, "magnetic_order": "none"}, "run_times": {"this_property": ["Our DFT code, r²SCAN single point with Bader charges (36 atoms, 144 k-points): 97 s on 16 vCPUs (AMD EPYC)."]}}